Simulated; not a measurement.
{"material": "amorphous Sb₅₃Te₄₇", "family": "selector and phase-change alloys", "design": {"base": "Sb", "second": "Te", "second_percent": 47, "third": null, "third_percent": 0, "fourth": null, "fourth_percent": 0}, "nominal_atomic_percent": {"Sb": 53.0, "Te": 47.0}, "method": "One cell of this glass, which learned potentials quenched from the melt and DFT then relaxed. One cell's values scatter about the glass's. The melts were cooled under a load, which was chosen to bring six trial glasses near their measured densities. So fast a quench leaves more disorder than a real glass has, and the composition may really crystallise or unmix. VASP then calculated the cells in r²SCAN+rVV10 at one k-point, without spin. A cell counts as relaxed if no force is over 0.15 eV/Å. A learned potential proposes how the ions follow a strain or a field, and directions in which it slides are pinned. That can leave one cell's modulus a fifth too high. The moduli are Voigt's averages, an upper bound. Neighbours are counted within 0.4 Å of the sum of their covalent radii but not across four-membered rings, and their means are over the atoms. The mean bond length averages each kind of bond's median. The formation energy is from the elements' crystals and molecules, whose runs had their own cutoff and k-meshes, with no correction. The electrons' responses are plain r²SCAN's. The spectrum is of independent electrons on a finer mesh, with the empty bands raised by HSE06's shift. Tauc's line is fitted where α is 100,000 to 400,000 per cm. The index is at 1550 nm, from that spectrum alone. The index leaves out the defects' absorption, below the Tauc gap or under 0.25 eV in r²SCAN. A nearly gapless cell's index can be a fifth from the others'.", "check_against_measurements": {"summary": "Against measurements on chalcogenide films and glasses, this method's mean error, and its root-mean-square error in a change, were: density 3% low and 4% (32 cases, and 1 with no value); Young's modulus 14% low and 20% (32 cases); index 7% high and 11% (18 cases); dielectric constant κ 4% high and 24% (8 cases, and 2 with no value); Tauc gap 22% low and 29% (27 cases). Over amorphous materials of all sorts, they were 1% high and 2% for 50 bond lengths, and 1% high and 13% for 53 coordination numbers. Between like materials the Tauc gap did no better than predicting no change. There were too few cases to judge dielectric constant κ. No formation energy or thermal conductivity was compared.", "properties": {"density": {"bar": "met", "least_change_taken_as_resolved": "10%"}, "Young's modulus": {"bar": "missed, with an error in a change of 20%, against a bar of 13% and 44% for predicting no change", "least_change_taken_as_resolved": "22%"}, "refractive index": {"bar": "missed, with an error in a change of 11%, against a bar of 3.5% and 22% for predicting no change", "least_change_taken_as_resolved": "13%"}, "mean bond length": {"bar": "missed, with an error in a change of 2.7% among films, against a bar of 2% and 22% for predicting no change", "least_change_taken_as_resolved": "4%"}, "mean coordination number": {"bar": "missed, with an error in a change of 13% (15% among films), against a bar of 10% and 69% for predicting no change", "least_change_taken_as_resolved": "17%"}}, "failed": {"Tauc gap, between like materials": "an error in a change of 29%, against a bar of 9% and 24% for predicting no change"}}, "atoms_in_the_cell": {"Sb": 54, "Te": 48}, "density_g_per_cm3": 5.888, "youngs_modulus_gpa": 21.987, "mean_coordination": 2.647, "mean_bond_length_angstrom": 2.887, "formation_energy_ev_per_atom": 0.03, "refractive_index": 5.335, "tauc_gap_ev": 0.578, "bulk_modulus_gpa": 17.936, "shear_modulus_gpa": 8.485, "hse06_gap_between_levels_at_gamma_ev": 0.737, "failures": ["It gave no response to a field. The electrons didn't reach self-consistency."], "structure_from_the_learned_potential": {"cubic_cell_side_angstrom": 14.966, "positions_angstrom": {"Sb": [[10.609, 12.585, 8.043], [2.945, 8.554, 10.72], [3.801, 12.899, 9.42], [8.727, 13.251, 2.48], [7.533, 3.425, 6.097], [6.496, 3.445, 13.976], [10.571, 14.795, 10.963], [0.375, 8.557, 1.157], [14.145, 6.407, 14.536], [13.103, 12.17, 3.815], [9.724, 4.699, 14.891], [2.124, 10.768, 12.446], [3.484, 4.756, 6.561], [0.494, 11.155, 6.992], [4.225, 9.535, 6.955], [0.386, 1.113, 14.841], [10.068, 7.137, 1.439], [9.393, 11.851, 5.567], [10.879, 9.119, 9.133], [7.902, 7.422, 13.873], [10.049, 0.45, 7.693], [5.466, 7.38, 4.026], [5.696, 5.911, 0.794], [10.549, 10.97, 12.791], [1.376, 13.752, 13.393], [14.645, 13.956, 2.079], [10.549, 1.178, 0.114], [8.609, 13.015, 12.035], [5.159, 7.347, 12.458], [12.761, 7.398, 10.663], [12.466, 10.391, 1.631], [5.2, 13.044, 0.145], [12.149, 0.539, 5.611], [10.848, 6.835, 5.502], [3.26, 5.953, 14.113], [11.157, 9.681, 4.759], [0.195, 3.921, 9.333], [5.093, 2.409, 7.23], [2.481, 2.682, 3.232], [1.414, 0.301, 6.703], [3.09, 0.877, 1.077], [3.71, 3.227, 13.299], [8.105, 11.948, 9.372], [4.739, 3.364, 10.55], [10.994, 4.505, 8.547], [2.018, 6.742, 2.733], [14.36, 9.846, 12.852], [6.329, 8.999, 0.687], [12.556, 2.877, 12.132], [13.697, 4.219, 3.437], [6.395, 1.841, 1.422], [0.323, 14.875, 10.957], [7.546, 9.369, 3.69], [6.373, 13.696, 5.909]], "Te": [[0.734, 3.074, 6.655], [8.364, 3.192, 8.762], [2.489, 13.36, 2.32], [5.142, 10.088, 9.738], [9.46, 2.237, 11.953], [1.029, 4.242, 1.295], [12.642, 6.821, 2.735], [3.288, 12.354, 6.601], [0.255, 6.236, 4.888], [0.356, 10.491, 4.181], [8.764, 9.119, 11.551], [6.652, 14.361, 8.724], [0.661, 6.516, 12.105], [9.001, 2.921, 2.091], [10.842, 5.456, 11.283], [2.636, 0.763, 9.42], [7.807, 14.404, 14.925], [6.645, 1.185, 11.969], [1.639, 8.584, 7.8], [1.031, 12.092, 9.928], [6.028, 10.924, 13.522], [12.6, 0.023, 13.027], [4.45, 0.771, 5.009], [11.489, 14.747, 2.338], [11.813, 7.927, 13.857], [2.878, 5.364, 9.266], [5.717, 6.699, 6.818], [13.731, 6.142, 8.229], [12.702, 2.133, 9.345], [5.174, 4.069, 2.977], [9.314, 7.003, 7.92], [3.364, 9.226, 3.988], [7.46, 10.058, 6.559], [8.432, 0.714, 5.254], [12.329, 3.449, 0.336], [0.644, 2.662, 12.401], [6.561, 5.51, 10.847], [6.095, 11.86, 3.01], [9.665, 10.926, 1.164], [2.803, 9.404, 0.022], [12.751, 11.236, 10.85], [13.899, 14.097, 7.484], [11.622, 3.401, 5.515], [12.877, 9.356, 6.968], [4.118, 14.366, 12.67], [14.899, 1.103, 3.982], [13.699, 12.003, 14.607], [8.662, 6.202, 3.87]]}}, "structure_relaxed_by_dft": {"cubic_cell_side_angstrom": 15.3, "positions_angstrom": {"Sb": [[10.755, 12.789, 8.077], [2.844, 8.69, 11.002], [3.768, 13.057, 9.593], [8.99, 13.614, 2.303], [7.744, 3.326, 6.34], [6.435, 3.782, 14.356], [10.687, 0.049, 11.157], [0.245, 8.569, 1.377], [14.403, 6.441, 15.034], [13.571, 12.436, 3.775], [10.282, 5.305, 15.18], [1.99, 10.964, 12.641], [3.597, 4.73, 6.614], [0.472, 11.334, 6.901], [4.258, 9.747, 7.058], [0.431, 1.026, 15.14], [10.393, 7.337, 1.901], [9.715, 11.945, 5.551], [11.125, 9.245, 9.587], [7.796, 7.607, 0.338], [10.362, 0.3, 7.584], [5.641, 7.428, 4.098], [5.498, 5.961, 0.855], [10.709, 11.359, 12.956], [1.51, 14.019, 13.673], [15.176, 14.341, 2.166], [10.585, 1.478, 0.293], [8.805, 13.349, 12.001], [4.749, 7.841, 13.038], [12.961, 7.331, 10.931], [12.801, 10.723, 1.6], [5.512, 13.368, 15.152], [12.486, 0.518, 5.607], [11.316, 7.142, 5.797], [2.886, 5.99, 14.169], [11.743, 9.956, 4.921], [0.196, 4.085, 9.578], [5.253, 2.406, 7.466], [2.459, 2.622, 3.289], [1.393, 0.327, 6.997], [3.094, 0.886, 1.044], [3.818, 3.458, 13.177], [8.23, 12.252, 9.379], [5.054, 4.062, 10.638], [11.209, 4.55, 8.705], [2.196, 6.825, 2.701], [14.564, 10.158, 13.189], [5.77, 9.645, 0.737], [12.999, 2.791, 12.485], [14.284, 4.371, 3.721], [6.417, 1.981, 1.349], [0.36, 15.049, 11.193], [7.86, 9.262, 3.854], [6.4, 14.019, 6.06]], "Te": [[0.807, 3.131, 6.939], [8.647, 3.197, 8.968], [2.609, 13.657, 2.261], [5.042, 10.123, 9.866], [9.316, 2.249, 12.376], [0.977, 4.181, 1.43], [13.146, 6.902, 2.946], [3.453, 12.681, 6.769], [0.744, 6.31, 5.061], [0.608, 10.893, 4.067], [9.253, 9.235, 11.795], [6.722, 14.667, 8.841], [0.578, 6.595, 12.521], [8.954, 3.136, 1.999], [10.957, 5.43, 11.412], [2.673, 0.661, 9.713], [7.992, 14.828, 15.104], [6.731, 1.273, 12.067], [1.664, 8.877, 7.708], [1.01, 12.308, 10.038], [6.596, 11.177, 13.782], [12.664, 15.284, 13.203], [4.687, 0.837, 5.163], [11.587, 15.068, 2.325], [11.978, 7.647, 14.206], [3.018, 5.656, 9.26], [5.702, 6.93, 6.901], [14.088, 6.33, 8.467], [13.104, 2.275, 9.646], [5.385, 4.112, 3.048], [9.645, 7.16, 8.138], [3.508, 9.235, 3.87], [7.778, 10.162, 6.568], [8.583, 0.653, 5.375], [12.542, 3.563, 0.518], [0.581, 2.584, 12.627], [6.556, 6.271, 11.466], [6.415, 11.627, 2.755], [10.021, 11.154, 1.402], [2.498, 9.626, 15.227], [12.964, 11.473, 11.149], [14.185, 14.485, 7.643], [11.991, 3.314, 5.62], [13.334, 9.696, 7.216], [4.228, 14.646, 12.909], [0.07, 1.112, 4.112], [14.08, 12.333, 14.954], [9.101, 6.279, 4.248]]}}, "run_times": ["melt and quench on a learned NEP in LAMMPS, and an anneal on PET-MAD-S 1.6, 6 runs (98 to 102 atoms): 851 to 1,510 s each on 4 vCPUs (AMD EPYC, Intel Xeon).", "r²SCAN+rVV10 relaxation in VASP, 5 runs (98 to 102 atoms): 993 to 1,884 s each on 16 vCPUs (AMD EPYC, Intel Xeon).", "r²SCAN response to a field in VASP, with no result, 3 runs: 64 to 14,322 s each on 16 vCPUs (AMD EPYC).", "r²SCAN+rVV10 elastic constants in VASP, 5 runs (98 to 102 atoms): 784 to 2,168 s each on 16 vCPUs (AMD EPYC).", "HSE06 levels in VASP, 4 runs (98 to 102 atoms): 139 to 231 s each on 16 vCPUs (AMD EPYC).", "r²SCAN optical spectrum in VASP, 4 runs (98 to 102 atoms): 419 to 632 s each on 16 vCPUs (AMD EPYC, Intel Xeon).", "r²SCAN response to a field in VASP (102 atoms): 4,395 s on 16 vCPUs (AMD EPYC).", "r²SCAN+rVV10 force constants in VASP (102 atoms): 818 s on 16 vCPUs (AMD EPYC)."]}